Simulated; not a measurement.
{"formula": "Pu2Cl8F", "space_group": "P-1", "property": "orbital make-up of the electronic states", "method": {"name": "r²SCAN+rVV10, with Löwdin's projections of the states", "program": "our DFT code", "known_error": "In our tests on 61 crystals, our DFT code and VASP agreed within 0.05 eV on a centre and 1 point on a share nine times in ten, but another choice of orbitals often changes a share by 10 to 60% of itself, and typically moves a centre by 0.1 eV, or by 0.3 for an early metal's d and 0.7 for a metal's p."}, "notes": ["Our DFT code projects the states on free atoms' orbitals, made orthogonal by Löwdin's method, and our own script averages over energy, so counts and shares are approximate.", "A shell's centre is the mean energy of the middle 80% of its filled states, over all its element's atoms, and its marks are the means around their 10% and 90% points. Its count includes its share of the bonds, so a formally empty shell has one too.", "What a shell has below the lowest energy that is counted, as in the 2s bands of N, O and F, is left out, so its count can be short.", "Energies are from the valence-band top, and states are counted down to −12 eV. A shell may have gaps between its marks, so its centre is a mean and needn't be a level. Weight in a distant band can pull a mark far out, and the centre too.", "In reality the 5f states of Pu are much changed by spin–orbit coupling and by correlation, which are left out, so their figures are only a rough guide.", "The shares of the highest filled and the lowest empty state are means over any states that are degenerate with them. Those within 0.3 eV can differ, since a flatter band nearby can outweigh that state.", "The rest of the states lies in shells that aren't named, such as most elements' outer s, or in no orbital, as between the atoms. Most metals' empty p shells aren't projected on, so their neighbours' counts and shares take in part of that weight.", "The d shell of Pu is wide enough to take in part of the neighbours' states, so its weight in the filled states can be too high.", "The remaining notes are on the crystal's structure and ground state.", "A partly filled 5f shell has several states in r²SCAN, and a calculation can end in one that is up to 0.1 eV per atom above the lowest, with another gap and another ranking of the magnetic orders. An order of the 5f electrons can distort a crystal far more here than it really does: in our tests it strained a cubic one by 3.5%.", "r²SCAN puts the filled 5f levels of plutonium too high and the empty ones too low, so the real gap may be much wider than r²SCAN's, as it was by 1.5 to 2 eV in our tests of three dioxides.", "r²SCAN+rVV10 can choose the wrong magnetic order, or give one to a crystal that really has none."], "caution": "The crystal's structure or ground state is in some doubt; see the notes after the results.", "structure": {"cell": {"a": 6.085, "b": 6.677, "c": 7.17, "alpha": 74.36, "beta": 79.86, "gamma": 83.22}, "sites": [["Pu", "2i", 0.0019, 0.2017, 0.2092], ["Cl", "2i", 0.1451, 0.1647, 0.5551], ["Cl", "2i", 0.1821, 0.5651, 0.1164], ["Cl", "2i", 0.3394, 0.6215, 0.6418], ["Cl", "2i", 0.4242, 0.022, 0.1766], ["F", "1a", 0, 0, 0]], "relaxed_in": "r²SCAN+rVV10", "starting_structure": "a calculated one from the Alexandria database"}, "values": {"filled_shells": {"Pu 6d": {"electrons_per_atom": 1.5, "centre_eV": -2.73, "lower_mark_eV": -4.4, "upper_mark_eV": -1.1}, "Pu 5f": {"electrons_per_atom": 4.8, "centre_eV": -1.23, "lower_mark_eV": -2.5, "upper_mark_eV": -0.3}, "Cl 3p": {"electrons_per_atom": 5.2, "centre_eV": -1.75, "lower_mark_eV": -3.2, "upper_mark_eV": -0.4}, "F 2p": {"electrons_per_atom": 5.5, "centre_eV": -4.14, "lower_mark_eV": -5.0, "upper_mark_eV": -2.1}}, "shares_within_0.3_eV_of_the_valence_band_top_percent": {"Cl 3p": 74, "Pu 5f": 23, "Pu 6d": 1, "F 2p": 1, "the rest": 1}, "shares_within_0.3_eV_of_the_conduction_band_bottom_percent": {"Pu 5f": 67, "Cl 3p": 29, "Pu 6d": 1, "the rest": 2}, "shares_of_the_highest_filled_state_percent": {"Cl 3p": 67, "Pu 5f": 30, "Pu 6d": 1, "the rest": 1}, "shares_of_the_lowest_empty_state_percent": {"Cl 3p": 51, "Pu 5f": 44, "Pu 6d": 3, "the rest": 2}}, "ground_state": {"method": "r²SCAN+rVV10", "program": "our DFT code", "energy_above_hull_meV_per_atom": 103, "magnetic_order": "antiferromagnetic"}, "notes_on_the_results": {"notes": ["The remaining notes are on the crystal's structure and ground state.", "The crystal's relaxation began in space group C2/m with 11 atoms in the primitive cell, and didn't keep that symmetry.", "The ground state's moments on plutonium are the spins alone, without the orbital moments that spin–orbit coupling brings. The real moments on plutonium, and their order, may be quite different, or they may vanish.", "Against the structure on which the magnetic orders were first compared, the lowest one's relaxation strains the crystal by up to 4.6% and shifts atoms by up to 0.65 Å."]}, "run_times": {"this_property": ["Our DFT code, r²SCAN+rVV10 single point with density of states (22 atoms, 80 k-points, 336-point k-mesh for the density of states, spin-polarised): 17 min on 16 vCPUs (AMD EPYC)."]}}